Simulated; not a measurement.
{"formula": "CaNiF4", "space_group": "I4/mcm", "property": "magnetic ordering temperature, exchange couplings and magnons", "method": {"name": "r²SCAN+U (U = 2.4 eV on Ni) fit to collinear orders' energies, with a classical Monte Carlo", "program": "The DFT code and UppASD 6.0.2", "known_error": "On oxides and fluorides with a U it was mostly too low, and came within a quarter of the measured ordering temperature for 7 of 9 in our first test but only 1 of 11 in a second, where it gave 0.1 to 2 times the measured one, and it was far too high for a ferromagnetic iodide."}, "notes": ["These values belong to the calculated collinear order, which may well not be the real one, and another order would have others.", "The couplings are from the energies of collinear orders, with the relaxed crystal held. 14 runs were made, in cells of up to 24 atoms. The k-meshes have 30 to 75 points.", "The model leaves out anisotropy, which can hold a collinear order against a small gain.", "The Curie–Weiss temperature is much rougher than an ordering temperature, and can have the wrong sign where couplings compete.", "A coupling's neighbours are the number of such pairs that an atom of its first site has, on average.", "With the same couplings, quantum spins S would have mean-field and Curie–Weiss temperatures (S + 1)/S times as large as these classical ones.", "With a U the couplings and magnons may still be too strong. Classical spins order too low, which can hide that in the temperature.", "The remaining notes are on the crystal's structure and ground state.", "In our tests on five chlorides and bromides, the gap in r²SCAN with a U was up to 1.5 eV too narrow. We have tested no fluoride, whose gap may be several eV too narrow.", "r²SCAN+U can choose the wrong magnetic order, or give one to a crystal that really has none."], "caution": "Some of these results are doubtful; see the notes after them.", "values": {"curie_temperature_K": null, "mean_field_temperature_K": null, "curie_weiss_temperature_K": 7.5, "model_keeps_the_order": false, "magnon_bandwidth_meV": null, "mean_spins_with_what_they_induce_μB": {"Ni": 2.0}, "chief_couplings": [{"pair": "Ni–Ni", "distance_Å": 3.77, "neighbours": 4, "J_meV": 0.53}, {"pair": "Ni–Ni", "distance_Å": 5.22, "neighbours": 2, "J_meV": 0.01}, {"pair": "Ni–Ni", "distance_Å": 5.33, "neighbours": 4, "J_meV": 0.0}, {"pair": "Ni–Ni", "distance_Å": 6.44, "neighbours": 4, "J_meV": -0.04}, {"pair": "Ni–Ni", "distance_Å": 6.44, "neighbours": 4, "J_meV": -0.01}, {"pair": "Ni–Ni", "distance_Å": 7.46, "neighbours": 8, "J_meV": 0.0}, {"pair": "Ni–Ni", "distance_Å": 7.54, "neighbours": 2, "J_meV": 0.0}]}, "structure": {"cell": {"a": 5.331, "c": 10.442}, "sites": [["Ca", "4a", 0, 0, 0.25], ["Ni", "4d", 0, 0.5, 0], ["F", "16l", 0.1927, 0.6927, 0.1248]], "relaxed_in": "r²SCAN+U (U = 2.4 eV on Ni)", "starting_structure": "a calculated one from the Materials Project"}, "ground_state": {"method": "r²SCAN+U", "program": "dft", "energy_above_hull_meV_per_atom": 87, "magnetic_order": "ferromagnetic", "kind_of_order_is_decided_in_this_method": false}, "notes_on_the_results": {"notes": ["They are fitted to E = −Σ J e·e over pairs of unit vectors, so a positive J favours parallel spins. There are 7 couplings, out to 7.5 Å, which take in those of longer bonds. The fit has no separate term for one bond within that reach, at 7.54 Å, so its coupling is either missing or taken in by others. The fit misses the energies by 0.00 meV per spin, where those energies span 2.3 meV per spin. One of the orders lies 0.19 meV per spin below the calculated order.", "All of one atom's couplings add up to: Ni +1.93 meV.", "Cooled in UppASD, the model ends in another collinear order, 0.19 meV per spin below this order. That gain is 16.7% of the cooled state's energy. In that state the Ni–Ni pairs at 5.22 Å that are parallel in this order have a mean cosine of −1.00, and the Ni–Ni pairs at 6.44 Å that are parallel in this order have a mean cosine of −1.00.", "In a classical Monte Carlo (UppASD) the cooled state orders at 5.9 K, against 9.0 K in mean field. Since that state isn't the collinear order that was calculated, neither of its temperatures is given as a value.", "The remaining notes are on the crystal's structure and ground state.", "Another structure of this formula, one built by analogy with a form of BaNiF₄, in space group Cmc2_1, lies 19 meV per atom below the crystal.", "The magnetic order is undecided, since the lowest states are too close to rank with confidence.", "The gap depends on the order: in r²SCAN+U and on the same k-points, another state, with opposed spins and no net moment, has a gap that is 0.20 eV wider."]}, "run_times": {"this_property": ["r²SCAN+U single point, 13 runs (spin-polarised): from 10 s (12 atoms, 75 k-points) to 39 s (24 atoms, 36 k-points) on 4 vCPUs (Intel Xeon), summing to 5.6 min.", "r²SCAN+U single point (24 atoms, 30 k-points, spin-polarised): 21 s on 16 vCPUs (Intel Xeon).", "UppASD, classical Heisenberg Monte Carlo temperature scan with the model's ground state (2 spins and 28 couplings per cell, supercells of some thousands of spins): 32 s on 16 vCPUs (AMD EPYC).", "Together these used 37 vCPU-minutes."]}}